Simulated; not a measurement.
{"formula": "EuICl", "space_group": "Pnma", "property": "magnetic ground state among collinear orders", "method": {"name": "r²SCAN+rVV10", "program": "dft", "known_error": "On compounds whose moments are Eu's in our tests, it told rightly whether a magnet has a net moment or is an antiferromagnet in 40 of 65, gave a net moment to 25 of the 51 antiferromagnets, and gave moments to all 6 that have no magnetic order. Its competing phases and elements may have used any of our builds. Put on one zero, their energies agreed within 0.13 meV per atom in nine of ten, but about one magnetic run in fifty ended in another state."}, "notes": ["The moments are spins alone, and a site's is that within a sphere whose radius is about 0.4 of its atom's shortest bond.", "The values with spin–orbit coupling rest on a further run, with no atom moved and the spins started along c. All the others leave it out.", "r²SCAN can make the volume of a compound of divalent Eu 5% too small.", "r²SCAN puts europium's filled 4f states too high, so the real gap may be much wider than r²SCAN's.", "With spin–orbit coupling a gap in r²SCAN+rVV10 is usually too narrow, so it needn't be nearer the real one than the gap without."], "caution": "Some of these results are doubtful; see the notes after them.", "structure": {"cell": {"a": 8.128, "b": 4.646, "c": 9.375}, "sites": [["Eu", "4c", 0.2165, 0.25, 0.1227], ["I", "4c", 0.4741, 0.25, 0.8312], ["Cl", "4c", 0.3566, 0.25, 0.4359]], "relaxed_in": "r²SCAN+rVV10", "starting_structure": "a calculated one from the Materials Project"}, "values": {"magnetic_order": "ferromagnetic", "kind_of_order_is_decided_in_this_method": true, "net_moment_μB_per_formula_unit": 7.0, "magnetisation_T": 0.92, "site_moments_μB": {"Eu": 6.89, "I": -0.03}, "with_spin_orbit": {"sizes_of_spin_moments_μB": {"Eu": 6.87}, "net_spin_moment_μB_per_formula_unit": 6.98}, "without_it_on_the_same_k_points": {"sizes_of_spin_moments_μB": {"Eu": 6.89}, "net_spin_moment_μB_per_formula_unit": 7.0}, "list_of_orders": [{"order": "parallel spins", "energy_meV_per_magnetic_atom": 0}, {"order": "spins opposed in 1/4 of the Eu–Eu pairs at 4.71 Å, 1/4 at 4.80 Å and 1/4 at 6.62 Å", "energy_meV_per_magnetic_atom": 1.2}, {"order": "spins opposed in half of the Eu–Eu pairs at 4.71 Å, half at 4.80 Å and half at 6.62 Å", "energy_meV_per_magnetic_atom": 1.5}, {"order": "spins opposed in half of the Eu–Eu pairs at 4.71 Å, all at 4.80 Å and half at 6.62 Å", "energy_meV_per_magnetic_atom": 1.6}, {"order": "spins opposed in all of the Eu–Eu pairs at 4.71 Å, all at 4.80 Å and all at 6.62 Å", "energy_meV_per_magnetic_atom": 1.7}]}, "ground_state": {"method": "r²SCAN+rVV10", "program": "dft", "energy_above_hull_meV_per_atom": 0}, "notes_on_the_results": {"notes": ["By their coarse meshes of k-points, the list's energies can be several meV off.", "The pairs that I bridges at over 140° are Eu–I–Eu at 6.62 Å (150°).", "This is the lowest state found from 11 collinear starts. The list's distances and energies, per Eu, are from rougher runs with fewer k-points, on the structure relaxed from parallel spins. With the full k-points, and relaxed only where that promised a gain, the best other state of short period (spins opposed in half of the pairs at 4.71 Å, half at 4.80 Å and half at 6.62 Å) lies 1.5 meV per Eu higher. An order that turns over less often, as with two layers up and two down, or unevenly, as with one spin in four, lies closer to parallel spins, at +1.2 meV per Eu with the full k-points, but isn't counted as the best other state. The list leaves out further states, from +1.6 up."]}}